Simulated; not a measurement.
{"formula": "TiCo2Pt", "space_group": "P4/mmm", "property": "Bader charges", "method": {"name": "r²SCAN, with Bader's analysis of the density", "program": "our DFT code", "known_error": "In our tests on over 100 crystals, our DFT code's and VASP's mean charges of an element differed by 0.01 e in the median, and by about 0.3 e at most, in perchlorates, where our DFT code's match a calculation with all the electrons."}, "notes": ["A Bader charge is not an oxidation state: in a salt it's usually smaller, and in an alloy it also counts how the atoms share the space.", "Our own script averages the atoms' charges, and gives any maximum of the density on a bond between two like atoms of a non-metal or metalloid to those atoms.", "Electrons between the atoms, as in an electride, count as an atom's unless the density has a maximum there.", "The values leave out spin–orbit coupling.", "The remaining notes are on the crystal's structure and ground state.", "r²SCAN puts the magnetic metals Cr, Fe and Co too low in energy beside many of their compounds, so one that has been made can seem unstable, most of all where that element is among its competing phases.", "r²SCAN can give a metal moments that are too large, or that the real one lacks, and can choose the wrong order."], "structure": {"cell": {"a": 3.692, "c": 3.787}, "sites": [["Ti", "1a", 0, 0, 0], ["Co", "2e", 0, 0.5, 0.5], ["Pt", "1c", 0.5, 0.5, 0]], "relaxed_in": "r²SCAN", "starting_structure": "a calculated one from the Alexandria database"}, "values": {"mean_charges_e": {"Ti": 1.51, "Co": -0.1, "Pt": -1.31}, "mean_basin_volumes_Å3": {"Ti": 8.8, "Co": 11.9, "Pt": 18.9}}, "ground_state": {"method": "r²SCAN", "program": "our DFT code", "energy_above_hull_meV_per_atom": 10, "magnetic_order": "ferrimagnetic"}, "run_times": {"this_property": ["Our DFT code, r²SCAN single point with Bader charges (4 atoms, 3,888 k-points, spin-polarised): 90 s on 4 vCPUs (AMD EPYC)."]}}